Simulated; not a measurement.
{"formula": "LiTaF6", "space_group": "R-3", "property": "point defect", "of": {"defect": "F vacancy"}, "method": {"name": "r²SCAN supercell at one k-point, searched from several starting structures in PBEsol, corrected for its size, and set against HSE06's band edges", "program": "VASP 6.6.1, with our DFT code for the band edges and the permittivity, our DFT code for the search for higher spins, and pydefect 0.10.1 for the correction", "known_error": "Seven anion vacancies' levels were 0.6 eV from measured ones on average; formation energies were 0.5 eV off for Schottky and Frenkel pairs, nearly all in halides, and a like calculation of neutral oxygen vacancies was 0.8 eV off."}, "notes": ["Charges from +1 to −1 were calculated, in a supercell of 64 atoms whose images lie 10.4 Å apart. There, at one mean-value k-point, away from Γ, VASP relaxed seven defect structures with PBEsol, and then, with r²SCAN, the best at each charge that the defect held. A relaxation stops, often at its first step in the second functional, once it is predicted to gain under 4 meV more in the first or 8 meV in the second, and that gain is counted. One that runs out of steps may have up to 50 meV left. The size correction (after Kumagai and Oba) uses a static permittivity of 6.0 to 6.3 by axis.", "The remaining notes are on the crystal's structure and ground state.", "The gap of a halide in r²SCAN is typically 25 to 35% too narrow, by our tests.", "With spin–orbit coupling a gap in r²SCAN is usually too narrow, so it needn't be nearer the real one than the gap without."], "caution": "Some of these results are doubtful; see the notes after them.", "values": {"host_band_gap_eV": 8.61, "stable_charges": null, "transition_levels": [{"charges": "+1/0", "above_valence_band_eV": 6.75, "below_conduction_band_eV": 1.87}], "formation_energy_with_fermi_level_at_valence_band_top_eV": {"+1": -4.9, "0": 1.85}, "formation_energy_with_fermi_level_in_mid_gap_eV": -0.59, "growth_for_these_energies": {"favours_the_defect": "most", "chemical_potentials_from_elements_at_0_K_eV": {"F": -4.32}, "in_equilibrium_with": ["elemental Ta", "solid LiF from the Materials Project"]}, "opposite_growth": {"chemical_potentials_from_elements_at_0_K_eV": {"F": -1.09}, "in_equilibrium_with": ["F₂ gas at 1000 K and 1 bar"], "adds_to_formation_energy_eV": 3.23}, "unpaired_electrons": {"+1": 0, "0": 1}, "capture_of_a_carrier": {"charge_before": 0, "captures": "hole", "zero_phonon_line_eV": 6.74, "relaxation_energy_eV": null, "mean_phonon_energy_meV": null, "huang_rhys_factor": null, "classical_barrier_to_nonradiative_capture_eV": null, "emission_peak_if_radiative_eV": null, "emission_width_at_300_K_eV": null}}, "structure": {"cell": {"a": 5.205, "c": 13.618}, "sites": [["Li", "3a", 0, 0, 0], ["Ta", "3b", 0, 0, 0.5], ["F", "18f", 0.0088, 0.4023, 0.2475]], "relaxed_in": "r²SCAN", "starting_structure": "a calculated one from the Materials Project"}, "ground_state": {"method": "r²SCAN", "program": "our DFT code", "energy_above_hull_meV_per_atom": 0, "magnetic_order": "none"}, "notes_on_the_results": {"notes": ["Aligned by the mean electrostatic potential, HSE06's valence-band top lies 1.07 eV below r²SCAN's, and its conduction-band bottom 0.47 eV above r²SCAN's, whose gap is 7.08 eV with the supercell's settings. These values leave out spin–orbit coupling, which narrows the ground state's gap by 0.15 eV. Unless it is said below, a deep level stays put while those edges move, so its depth changes by that edge's shift.", "It isn't known whether the defect can turn negative.", "At a charge of +1, its nearest Ta (at first 1.91 Å away) moves about 0.4 Å outwards, and its nearest Li (at first 2.01 Å away) moves about 0.25 Å outwards. At a charge of 0, with one unpaired electron and 86% of the atoms' spin on one Ta, its nearest Ta (at first 1.91 Å away) moves about 0.35 Å outwards, and its nearest Li (at first 2.01 Å away) moves about 0.2 Å outwards.", "Where a closed shell's last filled and first empty orbitals lay close in energy and were at least partly localised, our DFT code relaxed it in r²SCAN both without spin and as a triplet. For the charge of −1, where they lay 0.07 eV apart, the triplet puts an electron into the conduction band, and so isn't counted as a state of the defect; its total energy is 0.33 eV lower than the closed shell's. With the true, wider gap the defect might hold such a triplet, so the spin at −1 is unsure in r²SCAN. No state with opposed spins and no net moment was sought.", "For the charge of −1 the higher spin is passed over only for how its spread carriers are counted. With the true, wider gap the defect might hold them otherwise than in r²SCAN, and that spin might then be the lower. So the energy at a charge of −1 turns on that, and isn't settled. That leaves the list of stable charges unsettled.", "At a charge of 0 the defect can capture a hole from the valence-band top, which frees 6.74 eV. The energy that the atoms then give to phonons is too sensitive to the small forces that were left on the initial structure, so it isn't given, and nor is what follows from it. Any error in HSE06's gap passes into these energies. The hole is taken from its band's edge, though by this method it first traps itself in this crystal, by 2.19 eV, which would lower the zero-phonon line by as much.", "These numbers aren't settled, and are only for information. The charges that came out stable are +1 and 0. With the Fermi level at the valence-band top, the formation energy came out at 10.58 eV at a charge of −1.", "F₂ is taken as no richer than at 1000 K and 1 bar, and all else is at 0 K. With the Fermi level less than 4.90 eV above the valence-band top its energy is below zero, so it would form until it had pushed the Fermi level back.", "HSE06 often makes so wide a gap too narrow, by a few tenths of an eV or, in the widest, by over 2 eV, so levels may lie further from one edge or both than is given, and one just inside the true gap may be missed. The edges' error also passes into the formation energies of charged states, and of those with a shallow or localised carrier."]}, "run_times": {"this_property": ["Our DFT code, r²SCAN single point (8 atoms, 98 k-points): 5 s on 4 vCPUs (AMD EPYC).", "Our DFT code, HSE06 single point with band energies (8 atoms, 4×4×4 k-mesh, bands at 1 k-point): 12 s on 16 vCPUs (AMD EPYC).", "Our DFT code, r²SCAN single point with band energies (8 atoms, 6×6×6 k-mesh, bands at 4 k-points): 6 s on 4 vCPUs (AMD EPYC).", "Our DFT code, r²SCAN DFPT Γ-point phonons, permittivity and Born charges with their ground state (8 atoms, 98 k-points, further k-points of its own for the field's response): 13 s on 16 vCPUs (AMD EPYC).", "pydefect, finite-size charge corrections, 9 runs: 2 to 5 s each on 4 vCPUs (AMD EPYC), summing to 24 s.", "Our DFT code, r²SCAN relaxation of a supercell's atoms, to compare its spins, 2 runs (63 atoms, 1 k-point): 2.6 min (2 steps) and 26 min (spin-polarised, 6 steps) on 4 vCPUs (Intel Xeon).", "Its runs, timed or not, include those on the perfect crystal, and any on an element, but not those behind its hull of competing phases."]}}